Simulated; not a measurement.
{"formula": "CH6Cl6N3Sb", "space_group": "P2_1/c", "property": "relaxed structure and formation energy", "method": {"name": "r²SCAN+rVV10", "program": "dft", "known_error": "On molecular and organic crystals with hydrogen in our tests, none with a Hubbard U, it put 14 formation energies 0.1 eV per atom below their measured enthalpies, and made volumes 5% too small, on average. Its competing phases and elements may have used any of our builds. Put on one zero, their energies agreed within 0.13 meV per atom in nine of ten, but about one magnetic run in fifty ended in another state."}, "notes": ["A learned potential took the relaxation's first steps, and DFT finished it. No distortion of lower symmetry was looked for, except any that an order of spins or orbitals brings, so the crystal may be unstable against one.", "The values with spin–orbit coupling rest on a further run, with no atom moved. All the others leave it out.", "The hull is built from a list of measured and predicted phases of these elements, in the same method. Most of those were relaxed by a learned potential and then loosely by DFT, which in a few left the potential's cell as it was.", "The formation energy leaves out zero-point energy, which matters with so much hydrogen, and in our tests those of compounds rich in N–H bonds lay 0.06 to 0.19 eV per atom below their measured enthalpies.", "The cohesive energy is relative to free atoms, and not to free molecules.", "The groups are judged by their atoms' distances, and leave out bonds to metals.", "A label such as Sb1 counts that element's sites, in the structure's order.", "In a crystal of molecules, the gap in r²SCAN+rVV10 was typically 35 to 45% narrower than by G₀W₀ in our tests."], "caution": "Some of these results are doubtful; see the notes after them.", "values": {"formation_energy_eV_per_atom": -0.672, "energy_above_hull_meV_per_atom": 37, "cohesive_energy_eV_per_atom": 3.42, "band_gap_eV": 2.05, "gap_is_direct": false, "least_direct_gap_eV": 2.07, "density_g_per_cm3": 2.35, "volume_Å3_per_atom": 16.38, "magnetic_order": "none", "formation_energy_with_spin_orbit_eV_per_atom": -0.67, "band_gap_with_spin_orbit_eV": 2.05, "least_direct_gap_with_spin_orbit_eV": 2.08, "covalent_groups_of_non_metals_per_formula_unit": {"CH6N3": 1}, "dimensions_of_bonding": 0, "is_polar": false, "nearest_neighbours_Å": {"N–H": 1.01, "C–N": 1.33, "Sb–Cl": 2.38}, "neighbours": {"Sb1 and Sb2": "6 Cl at 2.38 to 2.40 Å [SbCl₆ octahedron]", "C": "3 N at 1.33 Å", "N1, N2 and N3": "2 H at 1.01 Å (117 to 118° apart) and 1 C at 1.33 Å", "H1": "1 N at 1.01 Å, facing 1 Cl at 2.44 Å (N–H···Cl 162°)", "H2, H3, H4, H5 and H6": "1 N at 1.01 Å, facing 1 Cl at 2.54 to 2.73 Å (N–H···Cl 131 to 155°)", "Cl1, Cl2, Cl3, Cl4, Cl5 and Cl6": "1 Sb at 2.38 to 2.40 Å"}, "lowest_mixture_of_other_formulas": [{"formula": "NH4SbCl6", "space_group": "C2/c", "share_of_atoms": 0.529, "formation_energy_eV_per_atom": -0.856, "structure_is_from": "the Materials Project"}, {"formula": "NH4Cl", "space_group": "P-43m", "share_of_atoms": 0.265, "formation_energy_eV_per_atom": -0.706, "structure_is_from": "the Materials Project"}, {"formula": "N2", "space_group": "P4_2/mnm", "share_of_atoms": 0.088, "formation_energy_eV_per_atom": -0.047, "structure_is_from": "the Materials Project"}, {"formula": "SbCl3", "space_group": "Pnma", "share_of_atoms": 0.059, "formation_energy_eV_per_atom": -1.099, "structure_is_from": "the Materials Project"}, {"formula": "C", "share_of_atoms": 0.059}], "energy_above_that_mixture_meV_per_atom": 37}, "structure": {"cell": {"a": 12.601, "b": 7.991, "c": 11.46, "beta": 105.17}, "sites": [["Sb", "2a", 0, 0, 0], ["Sb", "2d", 0.5, 0, 0.5], ["C", "4e", 0.2387, 0.0227, 0.7267], ["N", "4e", 0.1358, 0.5158, 0.1676], ["N", "4e", 0.2794, 0.1712, 0.7098], ["N", "4e", 0.3004, 0.5868, 0.3018], ["H", "4e", 0.0822, 0.0761, 0.6319], ["H", "4e", 0.1046, 0.628, 0.1815], ["H", "4e", 0.2403, 0.2561, 0.1398], ["H", "4e", 0.2684, 0.6935, 0.3248], ["H", "4e", 0.3556, 0.2051, 0.7568], ["H", "4e", 0.3824, 0.571, 0.3316], ["Cl", "4e", 0.0688, 0.7233, 0.4012], ["Cl", "4e", 0.1121, 0.1993, 0.9309], ["Cl", "4e", 0.1449, 0.5443, 0.6788], ["Cl", "4e", 0.3158, 0.5822, 0.9871], ["Cl", "4e", 0.4578, -0.0018, 0.2831], ["Cl", "4e", 0.4472, 0.2108, 0.9979]], "relaxed_in": "r²SCAN+rVV10", "before_relaxation": {"source": "a calculated one from the Materials Project", "space_group": "P2_1/c", "cell": {"a": 13.343, "b": 8.206, "c": 11.977, "beta": 105.76}, "sites": [["Sb", "2a", 0, 0, 0], ["Sb", "2d", 0.5, 0, 0.5], ["C", "4e", 0.235, 0.0204, 0.7295], ["N", "4e", 0.1328, 0.5001, 0.1805], ["N", "4e", 0.2767, 0.1679, 0.729], ["N", "4e", 0.2941, 0.6051, 0.2798], ["H", "4e", 0.0854, 0.0962, 0.6494], ["H", "4e", 0.0986, 0.6096, 0.1831], ["H", "4e", 0.2324, 0.2357, 0.1912], ["H", "4e", 0.2678, 0.7215, 0.2649], ["H", "4e", 0.3531, 0.1887, 0.7677], ["H", "4e", 0.3726, 0.5933, 0.3108], ["Cl", "4e", 0.0893, 0.7185, 0.4332], ["Cl", "4e", 0.1109, 0.1999, 0.9467], ["Cl", "4e", 0.1203, 0.5194, 0.6927], ["Cl", "4e", 0.3175, 0.5427, 0.9769], ["Cl", "4e", 0.4649, 0.0023, 0.2897], ["Cl", "4e", 0.4728, 0.2084, 0.9997]]}}, "notes_on_the_results": {"notes": ["The crystal's relaxation moved far from the starting structure.", "The strongest bonds, judged by their lengths, form separate CH₆N₃ and SbCl₆ groups, and the shortest contact between those is H–Cl at 2.44 Å. Between atoms other than H it is C–Cl at 3.25 Å.", "The formation energy is relative to rhombohedral Sb, graphite, N₂ molecules, H₂ molecules and Cl₂ molecules.", "No moments survive from a start with parallel spins.", "The band gap is indirect, from a point near k = (0.47, 0.35, 0) to Γ. The least direct gap lies at Γ. Here k is in the reciprocal axes of the conventional cell."]}, "run_times": {"relaxation_and_ground_state": ["The learned potential PET-MAD, first guess at the structure, which DFT may not use (68 atoms): 25 s on 4 vCPUs (AMD EPYC).", "r²SCAN+rVV10 single point, 2 runs (68 atoms): 10 s (9 k-points) and 35 s (12 k-points, spin-polarised) on 16 vCPUs (Intel Xeon).", "r²SCAN+rVV10 relaxation, 2 runs (68 atoms): 35 s (36 k-points, 2 steps) and 45 s (12 k-points, 10 steps) on 16 vCPUs (Intel Xeon).", "r²SCAN+rVV10 single point with band energies, 2 runs (68 atoms, 12 k-points): 25 s (bands at 21 k-points) and 27 s (bands at 57 k-points) on 16 vCPUs.", "r²SCAN+rVV10+SOC single point with band energies (68 atoms, 9 k-points, bands at 14 k-points): 69 s on 16 vCPUs (Intel Xeon).", "Together these used 67 vCPU-minutes."]}}